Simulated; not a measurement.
{"formula": "PdV3S6", "space_group": "P-1", "property": "electric field gradients and quadrupole couplings", "method": {"name": "r²SCAN", "program": "dft", "known_error": "In our tests on 74 crystals, none a known magnet or with a U, 83 quadrupole couplings lay typically 10% from the measured ones, but small ones can be far off, and in four salts with nearly degenerate d orbitals Fe's Mössbauer splittings were mostly 1.6 to 3 times too large."}, "notes": ["The gradients are for atoms at rest. Vzz is the tensor's principal value of largest size. A coupling is the size of eQVzz/h, for the isotope's tabulated quadrupole moment Q (Stone, IAEA, INDC(NDS)-0833, 2021). A site's number counts its element's sites in the structure's order.", "The gradients are those of the magnetic state, whose order, uneven filling of the orbitals or slight distortion can give a site a gradient or an asymmetry that the structure's symmetry forbids. Where it makes a site's atoms differ, the largest is given. An NQR line leaves out the hyperfine field of that order, which would split it.", "The remaining notes are on the crystal's structure and ground state.", "Without a U, r²SCAN can turn an insulating sulfide or selenide with moments into a metal, as r²SCAN did GaV₄S₈ in our tests, though most such metals had no gap in HSE06 either.", "r²SCAN can give a metal moments that are too large, or that the real one lacks, and can choose the wrong order."], "caution": "Some of these results are doubtful; see the notes after them.", "values": {"sites": {"Pd": {"Vzz_1e21_V_per_m2": null}, "V1": {"Vzz_1e21_V_per_m2": -3.78, "asymmetry": 0.76, "Vzz_axis": "towards a neighbouring S", "isotope": "51V", "quadrupole_coupling_size_MHz": 4.76, "highest_NQR_line_MHz": 0.956}, "V2": {"Vzz_1e21_V_per_m2": -2.26, "asymmetry": 0.94, "Vzz_axis": "at 87° to its shortest bond (to S)", "isotope": "51V", "quadrupole_coupling_size_MHz": 2.85, "highest_NQR_line_MHz": 0.552}, "S1": {"Vzz_1e21_V_per_m2": 7.28, "asymmetry": 0.19, "isotope": "33S", "quadrupole_coupling_size_MHz": 12.2, "highest_NQR_line_MHz": 6.15}, "S2": {"Vzz_1e21_V_per_m2": 6.9, "asymmetry": 0.26, "isotope": "33S", "quadrupole_coupling_size_MHz": 11.6, "highest_NQR_line_MHz": 5.85}, "S3": {"Vzz_1e21_V_per_m2": 6.3, "asymmetry": 0.41, "isotope": "33S", "quadrupole_coupling_size_MHz": 10.6, "highest_NQR_line_MHz": 5.44}}}, "structure": {"cell": {"a": 5.839, "b": 5.797, "c": 6.628, "alpha": 89.98, "beta": 114.78, "gamma": 118.59}, "sites": [["Pd", "1a", 0, 0, 0], ["V", "1g", 0, 0.5, 0.5], ["V", "2i", 0.3654, 0.1978, 0.5217], ["S", "2i", 0.1423, 0.9038, 0.7308], ["S", "2i", 0.1765, 0.7614, 0.2615], ["S", "2i", 0.4845, 0.5776, 0.7453]], "relaxed_in": "r²SCAN", "starting_structure": "a calculated one from the Alexandria database"}, "ground_state": {"method": "r²SCAN", "program": "dft", "energy_above_hull_meV_per_atom": 67, "magnetic_order": "antiferromagnetic", "kind_of_order_is_decided_in_this_method": false}, "notes_on_the_results": {"notes": ["In 10²¹ V/m², Vzz comes out as −4.27 (asymmetry 0.13) at Pd. That isn't given as a value, since it's what is left of large parts that cancel, on which our codes have disagreed.", "By Löwdin's projections, V1's d orbitals hold 3.74 electrons, and dxy + dx²−y² − (dxz + dyz)/2 − dz² is −0.26, with z along the axis of Vzz; V2's d orbitals hold 3.73 electrons, and dxy + dx²−y² − (dxz + dyz)/2 − dz² is −0.18, with z along the axis of Vzz. These counts move charge from anions to cations, so they compare only between sites with like neighbours, and to about 0.03 electron. A positive imbalance makes Vzz more positive, but uneven p orbitals, which aren't counted, often outweigh it.", "At S1, S2 and S3, a coarser mesh of k-points may change the gradient by up to a quarter, or by 0.04 × 10²¹ V/m² where it is small.", "Where the asymmetry is near 1, Vzz's sign and axis say little.", "The remaining notes are on the crystal's structure and ground state.", "The magnetic order is undecided, since the lowest states are too close to rank with confidence.", "Against the structure on which the magnetic orders were first compared, the lowest one's relaxation strains the crystal by up to 2.1% and shifts atoms by up to 0.06 Å."]}, "run_times": {"this_property": ["r²SCAN single point with electric field gradients, 2 runs (20 atoms, spin-polarised): 2.4 min (288 k-points) and 5.2 min (594 k-points) on 16 vCPUs (AMD EPYC).", "r²SCAN single point (20 atoms, 288 k-points, spin-polarised): 2.7 min on 16 vCPUs (AMD EPYC).", "Together these used 2.8 vCPU-hours."]}}